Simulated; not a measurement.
{"formula": "HgCd3Te4", "space_group": "P-43m", "property": "point defect", "of": {"defect": "Li on Cd's site"}, "method": {"name": "r²SCAN+rVV10 supercell at one k-point, searched from several starting structures in PBEsol, corrected for its size, and set against HSE06's band edges", "program": "VASP 6.6.1, with our DFT code for the band edges and the permittivity, and pydefect 0.10.1 for the correction", "known_error": "Twenty-four acceptors' levels were 0.26 eV from measured ones on average, and mostly too deep; formation energies were 0.5 eV off for Schottky and Frenkel pairs, nearly all in halides, and a like calculation of neutral oxygen vacancies was 0.8 eV off."}, "notes": ["Charges from +1 to −1 were calculated, in a supercell of 48 atoms whose images lie 11.3 Å apart. There, at one mean-value k-point, away from Γ, VASP relaxed eight defect structures with PBEsol, and then, with r²SCAN+rVV10, the best at each charge that the defect held. A relaxation stops, often at its first step in the second functional, once it is predicted to gain under 4 meV more in the first or 8 meV in the second, and that gain is counted. One that runs out of steps may have up to 50 meV left. The size correction (after Kumagai and Oba) uses a static permittivity of 13.2.", "Only the nearest neighbours are listed, so longer bonds may be left out.", "The remaining notes are on the crystal's structure and ground state.", "The ground state's two gaps alone don't show whether spin–orbit coupling has inverted the bands.", "Without spin–orbit coupling, a narrow gap in r²SCAN+rVV10 of a compound of Sb, Te, Hg or Tl can be too wide as well as too narrow.", "With spin–orbit coupling a gap in r²SCAN+rVV10 is usually too narrow, unless the bands are inverted, so it needn't be nearer the real one than the gap without."], "caution": "Some of these results are doubtful; see the notes after them.", "structure": {"cell": {"a": 6.519}, "sites": [["Hg", "1a", 0, 0, 0], ["Cd", "3c", 0, 0.5, 0.5], ["Te", "4e", 0.2506, 0.2506, 0.2506]], "relaxed_in": "r²SCAN+rVV10", "starting_structure": "an ordered model of a disordered alloy, made by putting other elements into a structure from the Materials Project or the Crystallography Open Database and relaxing it with the learned potential PET-OMat"}, "values": {"host_band_gap_eV": 1.12, "stable_charges": [0, -1], "transition_levels": [{"charges": "0/-1", "above_valence_band_eV": 0.04, "below_conduction_band_eV": 1.08, "kind": "shallow acceptor"}], "formation_energy_with_fermi_level_at_valence_band_top_eV": {"+1": 1.07, "0": 0.8, "-1": 0.84}, "formation_energy_with_fermi_level_in_mid_gap_eV": 0.28, "growth_for_these_energies": {"favours_the_defect": "most", "chemical_potentials_from_elements_at_0_K_eV": {"Li": -1.77, "Cd": -1.03}, "in_equilibrium_with": ["elemental Te", "solid HgTe from the Materials Project", "solid Li₂Te from the Materials Project"]}}, "ground_state": {"method": "r²SCAN+rVV10", "program": "our DFT code", "energy_above_hull_meV_per_atom": 4, "magnetic_order": "none"}, "notes_on_the_results": {"notes": ["Aligned by the mean electrostatic potential, HSE06's valence-band top lies 0.21 eV below r²SCAN+rVV10's, and its conduction-band bottom 0.21 eV above r²SCAN+rVV10's, whose gap is 0.70 eV with the supercell's settings. These values leave out spin–orbit coupling, which narrows the ground state's gap by 0.26 eV. Unless it is said below, a deep level stays put while those edges move, so its depth changes by that edge's shift.", "The level (0/−1) is shallow: no deeper state of its hole was found by a search that began in PBEsol, and a hydrogen-like model with a calculated band mass of 0.52 free-electron masses binds it by roughly 0.041 eV. No positive state was found to be stable in the gap (though the crossing (+1/−1) lies only 0.11 eV inside the valence band).", "At a charge of −1, it has 4 Te at 2.73 Å, where Cd had 4 Te at 2.82 Å.", "At a charge of +1 it or the atoms near it can rearrange, but the best such structure that was found misses being stable by 0.26 eV where it comes nearest: it has 4 Te at 2.60 to 2.77 Å, where Cd had 4 Te at 2.82 Å, and lies 0.5 Å off the site, and 2 Te atoms have moved 0.9 Å off their sites.", "These energies put the crystal 4 meV per atom above its competing phases of other formulas, which is within the functional's error, so it is taken as level with them, which narrows the chemical potentials' range or fixes them.", "With the Fermi level less than 0.28 eV below the conduction-band bottom its energy is below zero, so it would form until it had pushed the Fermi level back.", "Another form of this crystal is 1 meV per atom lower, so this one may be unstable to a distortion that this supercell can't hold."]}, "run_times": {"this_property": ["Our DFT code, r²SCAN single point, 2 runs (8 atoms): 6 s (32 k-points) and 10 s (128 k-points) on 4 vCPUs (AMD EPYC).", "Our DFT code, r²SCAN single point with band energies, 3 runs (8 atoms, 5×5×5 k-mesh): from 9 s (bands at 2 k-points) to 16 s (bands at 36 k-points) on 4 vCPUs (AMD EPYC), summing to 35 s.", "Our DFT code, HSE06 single point (8 atoms, 54 k-points): 28 s on 16 vCPUs (AMD EPYC).", "Our DFT code, r²SCAN DFPT Γ-point phonons, permittivity and Born charges with their ground state (8 atoms, 128 k-points, 128-point k-mesh for the density and further k-points of its own for the field's response): 70 s on 16 vCPUs (AMD EPYC).", "pydefect, finite-size charge corrections, 10 runs: 2 to 3 s each on 4 vCPUs (AMD EPYC), summing to 28 s.", "Its runs, timed or not, include those on the perfect crystal, and any on an element, but not those behind its hull of competing phases."]}}